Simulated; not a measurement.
{"formula": "Ba2AlAmO5", "space_group": "P2_1", "property": "relaxed structure and formation energy", "method": {"name": "r²SCAN", "program": "dft", "known_error": "On compounds of Pa to Cm in our tests, with or without rVV10, it missed over 50 measured formation enthalpies by 0.07 to 0.08 eV per atom and 147 volumes by 2.2% on average."}, "notes": ["DFT took every step of the relaxation. No distortion of lower symmetry was looked for, except any that an order of spins or orbitals brings, so the crystal may be unstable against one.", "The values with spin–orbit coupling rest on a further run, with no atom moved and the spins started along c. All the others leave it out. With Pa to Cm we haven't tested the coupling's effect on the formation energy against measurement, and it can differ much between functionals and between programs.", "The hull is built from a list of measured and predicted phases of these elements, in the same method. Most of those were relaxed by a learned potential and then loosely by DFT, which in a few left the potential's cell as it was.", "In our tests the cohesive energies of Th to Cm missed by up to 1 eV per atom.", "The density takes Am's mass number as 243.", "A label such as Ba1 counts that element's sites, in the structure's order.", "Our list of phases has no other structure of this formula, so none was compared.", "Nearly all the compounds of Am from which the hull is built are copies of like elements' compounds, so a missing competing phase is likelier than usual.", "A partly filled 5f shell has several states in r²SCAN, and a calculation can end in one that is up to 0.1 eV per atom above the lowest, with another gap and another ranking of the magnetic orders. In our tests against measurement, r²SCAN bound trivalent americium too weakly, by about 0.8 eV for each Am atom, and tetravalent by 0.4. So it can make americium divalent where it really isn't.", "The moments on americium are the spins alone, without the orbital moment. In trivalent americium, the usual kind, the orbital moment cancels the spin, so americium may really have no moment.", "Americium has no stable isotope, so this crystal is radioactive.", "Its two gaps alone don't show whether spin–orbit coupling has inverted the bands.", "With spin–orbit coupling a gap in r²SCAN is usually too narrow, unless the bands are inverted, so it needn't be nearer the real one than the gap without.", "r²SCAN can choose the wrong magnetic order, or give one to a crystal that really has none."], "caution": "Some of these results are doubtful; see the notes after them.", "values": {"formation_energy_eV_per_atom": -3.135, "energy_above_hull_meV_per_atom": 3, "cohesive_energy_eV_per_atom": 5.82, "band_gap_eV": 0.66, "gap_is_direct": true, "least_direct_gap_eV": 0.66, "density_g_per_cm3": 6.97, "volume_Å3_per_atom": 16.53, "magnetic_order": "ferromagnetic", "kind_of_order_is_decided_in_this_method": false, "net_moment_μB_per_formula_unit": 6.0, "formation_energy_with_spin_orbit_eV_per_atom": -3.149, "band_gap_with_spin_orbit_eV": 0.39, "dimensions_of_bonding": 3, "is_polar": true, "nearest_neighbours_Å": {"Al–O": 1.76, "Am–O": 2.21, "Ba–O": 2.62}, "neighbours": {"Ba1": "10 O at 2.62 to 3.34 Å and 1 Al at 3.22 Å", "Ba2": "10 O at 2.66 to 3.47 Å", "Al": "4 O (1 at 1.76, 2 at 1.77 and 1 at 1.78 Å) [AlO₄ tetrahedron, angles 105 to 116°]", "Am": "6 O at 2.21 to 2.58 Å [AmO₆ octahedron, uneven bonds, angles 80 to 106°]", "O1 and O4": "1 Al at 1.77 Å, 1 Am at 2.32 to 2.43 Å and 4 Ba at 2.66 to 3.34 Å", "O2": "1 Al at 1.76 Å, 1 Am at 2.58 Å and 4 Ba (1 at 2.62 and 3 at 3.05 to 3.40 Å)", "O3": "1 Al at 1.78 Å, 1 Am at 2.30 Å and 4 Ba (2 at 2.78 to 2.82 and 2 at 3.16 to 3.47 Å)", "O5": "2 Am at 2.21 and 2.31 Å (173° apart) and 4 Ba at 2.78 to 2.99 Å"}, "shortest_distances_of_other_pairs_Å": {"Ba–Am": 3.61, "Al–Am": 3.63, "Ba–Ba": 3.82}, "lowest_mixture_of_other_formulas": [{"formula": "Ba6Al4Am2O15", "space_group": "P2/c", "share_of_atoms": 0.5, "formation_energy_eV_per_atom": -3.177, "structure_is_by_analogy": true}, {"formula": "BaAm2O4", "space_group": "Pnma", "share_of_atoms": 0.259, "formation_energy_eV_per_atom": -3.092, "structure_is_by_analogy": true}, {"formula": "Ba4Al2O7", "space_group": "Cmce", "share_of_atoms": 0.241, "formation_energy_eV_per_atom": -3.105, "structure_is_from": "the Materials Project"}], "energy_above_that_mixture_meV_per_atom": 3}, "structure": {"cell": {"a": 7.31, "b": 6.094, "c": 7.503, "beta": 117.1}, "sites": [["Ba", "2a", 0.1296, -0.0017, 0.3958], ["Ba", "2a", 0.3104, 0.5, 0.1369], ["Al", "2a", 0.1653, 0.9895, 0.8399], ["Am", "2a", 0.4021, 0.4992, 0.6618], ["O", "2a", 0.0952, 0.5139, 0.3425], ["O", "2a", 0.2119, 0.0105, 0.091], ["O", "2a", 0.2445, 0.7295, 0.7926], ["O", "2a", 0.298, 0.1968, 0.7812], ["O", "2a", 0.4957, 0.7702, 0.504]], "relaxed_in": "r²SCAN", "before_relaxation": {"source": "a guess, made by putting other elements into another crystal's structure, with its cell estimated from like compounds, by learned potentials and a fit to DFT's volumes", "space_group": "P2_1", "cell": {"a": 7.346, "b": 6.108, "c": 7.497, "beta": 117.86}, "sites": [["Ba", "2a", 0.1359, 0, 0.396], ["Ba", "2a", 0.3078, 0.504, 0.1435], ["Al", "2a", 0.1683, 0.9868, 0.8365], ["Am", "2a", 0.4019, 0.4986, 0.664], ["O", "2a", 0.0932, 0.5201, 0.3443], ["O", "2a", 0.2246, 0.0119, 0.0904], ["O", "2a", 0.2351, 0.7227, 0.7929], ["O", "2a", 0.3051, 0.1842, 0.7747], ["O", "2a", 0.4994, 0.7618, 0.5118]]}}, "notes_on_the_results": {"notes": ["Through its 10 O, Ba1 shares faces with 6 Ba, 1 Al and 4 Am, edges with 2 Al, and corners with 9 Ba and 1 Al. Through its 10 O, Ba2 shares faces with 4 Ba and 3 Am, edges with 4 Ba, 4 Al and 1 Am, and corners with 9 Ba and 1 Am. Through its 4 O, Al shares a face with 1 Ba, edges with 6 Ba, and corners with 1 Ba and 4 Am. Through its 6 O, Am shares faces with 7 Ba, an edge with 1 Ba, and corners with 1 Ba, 4 Al and 2 Am (Am–O–Am 173°).", "The formation energy is relative to bcc Ba, fcc Al, distorted double hcp Am (antiferromagnetic in r²SCAN, unlike the real metal) and O₂ molecules.", "The relaxed crystal is itself among the listed phases, one built by analogy with a form of Ba₂NdAlO₅.", "The magnetic order is undecided, since the lowest states are too close to rank with confidence.", "The band gap is direct, at the zone-boundary point k = (0, 0, 0.5). Both edges of the gap belong to the majority spin. The conduction bands are as low at a point near k = (0.21, 0, −0.48), to within 0.01 eV. r²SCAN puts the filled 5f levels of americium too high and the empty ones too low, so the real gap may be much wider than r²SCAN's, as it was by 1.5 to 2 eV in our tests of three dioxides. Here k is in the reciprocal axes of the conventional cell."]}, "run_times": {"relaxation_and_ground_state": ["r²SCAN single point (18 atoms, 36 k-points, spin-polarised): 2.9 min on 4 vCPUs (Intel Xeon).", "r²SCAN single point, 18 runs (spin-polarised): from 18 s (18 atoms, 64 k-points, light settings) to 39 min (72 atoms, 48 k-points) on 16 vCPUs, summing to 60 min.", "r²SCAN relaxation, 2 runs (spin-polarised): 3.3 min (18 atoms, 64 k-points, 14 steps) and 84 min (72 atoms, 18 k-points, 9 steps) on 16 vCPUs.", "r²SCAN single point with band energies, 3 runs (18 atoms, spin-polarised): from 33 s (48 k-points, bands at 19 k-points) to 4.2 min (192 k-points, bands at 138 k-points) on 16 vCPUs (Intel Xeon), summing to 7.1 min.", "r²SCAN+SOC single point with band energies, 2 runs (18 atoms, 48 k-points): 2.2 min (bands at 19 k-points) and 17 min (with a search for the band edges over many further k-points) on 16 vCPUs.", "Together these used 46 vCPU-hours."]}}